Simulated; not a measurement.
{"formula": "RbCa2ReN4", "space_group": "Pmn2_1", "property": "electric field gradients and quadrupole couplings", "method": {"name": "r²SCAN", "program": "dft", "known_error": "In our tests on 74 crystals, 83 quadrupole couplings of various elements lay typically 10% from the measured ones, and within 25% four times in five, though small ones can be far off."}, "notes": ["The gradients are for atoms at rest. Vzz is the tensor's principal value of largest size. A coupling is the size of eQVzz/h, for the isotope's tabulated quadrupole moment Q (Stone, IAEA, INDC(NDS)-0833, 2021). A site's number counts its element's sites in the structure's order. The gradients are calculated with harder PAW data than usual, which can change the gradients at elements other than Re by about a tenth.", "Spin–orbit coupling is left out, which can move the gradients at and beside Re. In our tests it moved some heavy elements' by next to nothing, and Bi's in Bi₂Se₃ by over half.", "The remaining notes are on the crystal's structure and ground state.", "The gap in r²SCAN is typically 20 to 30% too narrow, by our tests."], "caution": "Some of these results are doubtful; see the notes after them.", "values": {"sites": {"Rb": {"Vzz_1e21_V_per_m2": 3.98, "asymmetry": 0.07, "isotope": "87Rb", "quadrupole_coupling_size_MHz": 12.8, "highest_NQR_line_MHz": 6.42}, "Ca": {"Vzz_1e21_V_per_m2": -3.03, "asymmetry": 0.94, "isotope": "43Ca", "quadrupole_coupling_size_MHz": 2.99, "highest_NQR_line_MHz": 0.579}, "Re": {"Vzz_1e21_V_per_m2": 6.49, "asymmetry": 0.7, "Vzz_axis": "at 26° to its shortest bond (to N)", "isotope": "187Re", "quadrupole_coupling_size_MHz": 304, "highest_NQR_line_MHz": 84.6}, "N1": {"Vzz_1e21_V_per_m2": 0.45, "asymmetry": 0.27, "isotope": "14N", "quadrupole_coupling_size_MHz": 0.223, "highest_NQR_line_MHz": 0.182}, "N2": {"Vzz_1e21_V_per_m2": 0.69, "asymmetry": 0.29, "isotope": "14N", "quadrupole_coupling_size_MHz": 0.343, "highest_NQR_line_MHz": 0.282}, "N3": {"Vzz_1e21_V_per_m2": 0.73, "asymmetry": 0.76, "isotope": "14N", "quadrupole_coupling_size_MHz": 0.361, "highest_NQR_line_MHz": 0.339}}}, "structure": {"cell": {"a": 8.399, "b": 5.857, "c": 5.873}, "sites": [["Rb", "2a", 0, 0.2059, 0], ["Ca", "4b", 0.247, 0.3044, 0.4943], ["Re", "2a", 0, 0.7949, 0.4787], ["N", "2a", 0, 0.1038, 0.5067], ["N", "2a", 0, 0.7289, 0.1764], ["N", "4b", 0.1784, 0.6761, 0.609]], "relaxed_in": "r²SCAN", "starting_structure": "a calculated one from the Alexandria database"}, "ground_state": {"method": "r²SCAN", "program": "dft", "energy_above_hull_meV_per_atom": 0, "magnetic_order": "none"}, "notes_on_the_results": {"notes": ["By Löwdin's projections, Re's d orbitals hold 5.04 electrons, and dxy + dx²−y² − (dxz + dyz)/2 − dz² is 0.00, with z along the axis of Vzz. These counts move charge from anions to cations, so they compare only between sites with like neighbours, and to about 0.03 electron. A positive imbalance makes Vzz more positive, but uneven p orbitals, which aren't counted, often outweigh it.", "Where the asymmetry is near 1, Vzz's sign and axis say little."]}, "run_times": {"this_property": ["r²SCAN single point with electric field gradients (16 atoms, 150 k-points, 800 eV cutoff): 2.5 min on 4 vCPUs (Intel Xeon).", "r²SCAN single point (16 atoms, 150 k-points): 63 s on 4 vCPUs (Intel Xeon).", "Together these used 14 vCPU-minutes."]}}